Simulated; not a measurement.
{"formula": "Tl2TeBr6", "space_group": "P4/mnc", "property": "an insulator's gap by self-consistent GW, with excitons in the screening", "method": {"name": "QSGW with the vertex, starting from the crystal as relaxed in r²SCAN+rVV10", "program": "VASP 6.6.1; our DFT code", "as_run": ["QSGW with the vertex, by VASP on top of our DFT code's G₀W₀, on the structure that r²SCAN+rVV10 relaxed in our DFT code, without spin–orbit coupling or phonons. Starting from HSE06, the levels and orbitals are iterated in both G and the screening, first plainly and then with the attraction between electrons and holes in the screening."], "by_quantity": ["band gap, least direct gap: QSGW with the vertex"], "in_general": "Quasiparticle self-consistent GW, with a vertex that adds the attraction between electrons and holes to its screening, and so removes most of plain QSGW's excess. A like method missed measured gaps by 0.3 eV on average over 101 crystals (Großmann and colleagues, 2025). Spin–orbit coupling and phonons, which both narrow gaps, are left out. Our DFT code calculates the first step and VASP the further cycles. Our own scripts extrapolate the first step in plane waves and k-points, add the cycles' change, corrected for their coarse mesh, and interpolate onto denser bands.", "caveats": ["The vertex's step is from 4 k-points, with 74 filled bands and 33 empty ones. The numerical error is about ±0.20 eV, its largest part from the vertex's bands and cycles."]}, "notes": ["QSGW with the vertex, by VASP on top of our DFT code's G₀W₀, on the structure that r²SCAN+rVV10 relaxed in our DFT code, without spin–orbit coupling or phonons. Starting from HSE06, the levels and orbitals are iterated in both G and the screening, first plainly and then with the attraction between electrons and holes in the screening.", "The attraction between electrons and holes makes the electrons screen more strongly, and that is what narrows the gap."], "structure": {"cell": {"a": 7.28, "c": 10.987}, "sites": [["Tl", "4d", 0, 0.5, 0.25], ["Te", "2a", 0, 0, 0], ["Br", "4e", 0, 0, 0.2476], ["Br", "8h", 0.2052, 0.3097, 0]], "relaxed_in": "r²SCAN+rVV10", "starting_structure": "a measured one from the Crystallography Open Database"}, "values": {"band_gap_by_QSGW_with_the_vertex_in_eV": 3.54, "least_direct_gap_by_QSGW_with_the_vertex_in_eV": 3.77}, "notes_on_the_results": {"notes": ["Band gap by QSGW with the vertex: 3.54 eV, indirect, from M to R. The least direct gap is 3.77 eV, at R.", "Between the two edge states HSE06 gives a gap of 2.64 eV, one step of GW from it gives 3.39, QSGW gives 3.70 and QSGW with the vertex gives 3.54.", "Spin–orbit coupling narrows r²SCAN's gap by 0.17 eV, which isn't included."], "on_the_method": {"uncertainty_of_the_calculation": {"band gap": "0.2 eV"}}}, "run_times": {"this_calculation": ["Our DFT code, G₀W₀@HSE06 quasiparticle energies with their ground state (18 atoms, 4 k-points, 1,406 bands, 100 eV screening cutoff): 4.8 min on 4 vCPUs (Intel Xeon).", "Our DFT code, G₀W₀@HSE06 quasiparticle energies with their ground state (18 atoms, 8 k-points, 1,406 bands, 100 eV screening cutoff): 68 s on 16 vCPUs (Intel Xeon).", "Our DFT code, G₀W₀@r²SCAN quasiparticle energies with their ground state, 2 runs (18 atoms, 2 k-points): 94 s (1,406 bands, 100 eV screening cutoff) and 3.4 min (1,583 bands, 105 eV screening cutoff) on 4 vCPUs (Intel Xeon).", "Our DFT code, G₀W₀@r²SCAN quasiparticle energies with their ground state (18 atoms, 2 k-points, 2,962 bands, 165 eV screening cutoff): 68 s on 16 vCPUs (Intel Xeon).", "Our DFT code, G₀W₀@r²SCAN quasiparticle energies with their ground state (18 atoms, 2 k-points, 5,703 bands, 260 eV screening cutoff): 2.9 min on 60 vCPUs (AMD EPYC).", "Our DFT code, r²SCAN+rVV10 single point with band energies (18 atoms, 36 k-points, bands at 1 k-point): 25 s on 4 vCPUs (Intel Xeon).", "Our DFT code, r²SCAN single point, 2 runs (18 atoms): 21 s (64 k-points) and 40 s (36 k-points) on 4 vCPUs (Intel Xeon).", "Our DFT code, r²SCAN single point with band energies, 2 runs (18 atoms, 36 k-points): 9 s (bands at 20 k-points) and 16 s (bands at 29 k-points) on 16 vCPUs.", "Our DFT code, r²SCAN single point with band energies, 3 runs (18 atoms, 36 k-points, bands at 10 k-points): 17 to 19 s each on 4 vCPUs (Intel Xeon), summing to 54 s.", "Our DFT code, r²SCAN+SOC single point with band energies (18 atoms, 36 k-points, with a search for the band edges over many further k-points): 23 s on 16 vCPUs (Intel Xeon)."]}}